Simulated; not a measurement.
{"material": "Pb(001) on SnO(001) (litharge structure)", "family": "metal films on oxides and halides", "design": {"metal": "Pb(001)", "substrate": "SnO(001)"}, "interface": "Pb(001) on SnO(001) (litharge structure)", "metal_structure": "fcc", "model": "A clean film on a clean face, at 0 K. It is strained to a common cell with at least six of its atoms to a layer, and never to a smaller one or a multiple of that, even where the two lattices match, so it usually meets the face at many different sites. The work of adhesion is the work to part them, or twice the metal's surface energy if that is less. The contact angle follows from it by the Young–Dupré equation.", "method": "r²SCAN+rVV10 with PAW, in the DFT code. The learned potential PET-MAD searched for the face's reconstruction and the film's placing, and DFT relaxed the lowest that it found, with the ceramic's lower half held and the film's outer layers rigid. There is no dipole correction. Each material's crystal, the ceramic's surface energy and the metal's were calculated once beforehand, and aren't among this design's timed runs. The crystals are from the DFT code, and a surface energy whose method isn't given above is from the DFT code.", "check_against_measurements": {"summary": "The work of adhesion was compared with published wetting, mostly read at second hand (Harding 1970, Ogino 1973, Li 1992, Gladkikh 2015, and others). Nearly all is of liquid drops, whose works were divided by 0.78, the median ratio of the liquids' measured tensions to the calculated surface energies. On 46 pairs, changes were 0.73 J/m² off, against 0.84 for predicting none, but changes of substrate alone were no better than predicting none, and Fe, Co and Ni on silica came out about 1 J/m² too low. So the least change is supported only for a change of metal. A single contact angle, fitted to all pairs, does better, at 0.60. Pairs that reacted in the laboratory were left out, though some are allowed here, such as Ti on MgO. The angle was not scored, and the height and the barrier are unchecked. Three pairs that were found later, on Y₂O₃ and BaTiO₃, were missed by 0.4 to 0.6 J/m², and leave those figures nearly as they are. Only 16 of the listed crystals were compared, so the rest are unchecked, as are films of Sb, Bi and compounds.", "properties": {"work of adhesion": {"bar": "missed, with an error in a change of 0.73 J/m² where at most 0.45 was allowed, and 73% of signs right where 80% were needed", "least_change_taken_as_resolved": "0.8 J/m²"}}, "failed": {"a work of adhesion's change between two substrates": "an error in a change of 0.68 J/m², against a bar of 0.45 and 0.60 for predicting no change"}}, "work_of_adhesion_J_per_m2": 0.29, "work_to_part_J_per_m2": 0.29, "work_to_part_before_sides_relax_J_per_m2": 0.29, "work_to_part_by_PET_MAD_J_per_m2": 0.15, "given_back_as_sides_relax_J_per_m2": {"film": 0.0, "ceramic": 0.0}, "contact_angle_degrees": 112, "metal_surface_energy_J_per_m2": 0.47, "ceramic_surface_energy_mean_of_both_faces_J_per_m2": 0.26, "first_layer_above_highest_ceramic_atom_angstrom": 3.43, "first_layer_to_nearest_ceramic_atom": {"Pb–Sn": {"least_angstrom": 3.55, "mean_angstrom": 3.83, "film_atoms": 9, "film_atoms_near_the_least": 6, "near_means_within_angstrom": 0.35}, "Pb–O": {"least_angstrom": 4.59, "mean_angstrom": 4.73, "film_atoms": 9, "film_atoms_near_the_least": 9, "near_means_within_angstrom": 0.35}}, "in_the_top_angstrom_of_a_cell_of_the_bare_face": "1 Sn", "area_angstrom2": 115.1, "film_principal_strains": [0.0208, 0.0208], "angle_as_laid_between_film_shortest_in_plane_bond_and_face_shortest_repeat_degrees": 45.0, "k_mesh": [3, 3, 1], "electron_barrier_with_HSE06_edges_eV": null, "ceramic_HSE06_gap_on_its_mesh_eV": 0.25, "barrier_range_over_the_middle_atoms_eV": null, "barrier_definition": "The bulk's HSE06 conduction edge, lined up on the electrostatic potential at the slab's middle atoms, less the slab's r²SCAN+rVV10 Fermi level. The range is the span of those atoms' line-ups. That span is between single sites of a thin, relaxed slab, and isn't the mean's error. In 173 test designs the innermost atoms alone moved the mean by at most about 0.25 eV.", "crystals": ["SnO is indexed in P4/nmm, with a = 3.793 Å, c = 4.761 Å, as DFT relaxed it. It started from the Crystallography Open Database's entry 1100021, which PET-MAD relaxed first."], "structure_relaxed_by_PET_MAD": {"cell_angstrom": [[7.586, 7.586, 0.0], [-7.586, 7.586, 0.0], [0.0, 0.0, 29.357]], "elements": ["Sn", "Sn", "Sn", "Sn", "Sn", "Sn", "Sn", "Sn", "O", "O", "O", "O", "O", "O", "O", "O", "O", "O", "O", "O", "O", "O", "O", "O", "Sn", "Sn", "Sn", "Sn", "Sn", "Sn", "Sn", "Sn", "Sn", "Sn", "Sn", "Sn", "Sn", "Sn", "Sn", "Sn", "O", "O", "O", "O", "O", "O", "O", "O", "O", "O", "O", "O", "O", "O", "O", "O", "Sn", "Sn", "Sn", "Sn", "Sn", "Sn", "Sn", "Sn", "Pb", "Pb", "Pb", "Pb", "Pb", "Pb", "Pb", "Pb", "Pb", "Pb", "Pb", "Pb", "Pb", "Pb", "Pb", "Pb", "Pb", "Pb", "Pb", "Pb", "Pb", "Pb", "Pb", "Pb", "Pb", "Pb", "Pb", "Pb", "Pb", "Pb", "Pb", "Pb", "Pb", "Pb", "Pb", "Pb"], "positions_angstrom": [[-3.793, 5.689, 5.5], [-3.793, 9.482, 5.5], [-0.0, 1.896, 5.5], [-0.0, 5.689, 5.5], [-0.0, 9.482, 5.5], [-0.0, 13.274, 5.5], [3.793, 5.689, 5.5], [3.793, 9.482, 5.5], [3.793, 11.378, 6.658], [-3.793, 7.585, 6.658], [-0.0, 15.171, 6.658], [-0.0, 3.792, 6.658], [-0.0, 7.585, 6.658], [-0.0, 11.378, 6.658], [-3.793, 11.378, 6.658], [3.793, 7.585, 6.658], [-1.896, 5.689, 6.658], [-1.896, 9.482, 6.658], [-5.689, 9.482, 6.658], [1.896, 5.689, 6.658], [1.896, 9.482, 6.658], [1.896, 13.275, 6.658], [-1.896, 13.275, 6.658], [5.689, 9.482, 6.658], [-1.896, 3.793, 7.811], [-1.896, 7.586, 7.811], [-5.689, 7.586, 7.811], [1.896, 3.793, 7.811], [1.896, 7.586, 7.811], [1.896, 11.378, 7.811], [-1.896, 11.378, 7.811], [5.689, 7.586, 7.811], [-3.759, 5.693, 10.692], [-3.745, 9.476, 10.692], [0.004, 1.897, 10.614], [0.005, 5.714, 10.717], [0.005, 9.475, 10.75], [0.004, 13.246, 10.655], [3.769, 5.681, 10.688], [3.756, 9.482, 10.681], [3.801, 11.381, 11.854], [-3.771, 7.587, 11.869], [-0.002, 15.166, 11.777], [0.001, 3.77, 11.81], [0.008, 7.589, 11.929], [0.005, 11.398, 11.888], [-3.794, 11.372, 11.864], [3.776, 7.582, 11.847], [-1.88, 5.681, 11.899], [-1.884, 9.492, 11.925], [-5.683, 9.465, 11.782], [1.888, 5.675, 11.898], [1.896, 9.494, 11.919], [1.909, 13.283, 11.818], [-1.906, 13.277, 11.818], [5.682, 9.468, 11.78], [-1.88, 3.75, 12.976], [-1.904, 7.578, 13.062], [-5.71, 7.592, 12.948], [1.885, 3.748, 12.979], [1.92, 7.578, 13.053], [1.913, 11.414, 13.017], [-1.901, 11.414, 13.023], [5.706, 7.592, 12.942], [0.073, 22.5, 16.447], [2.658, 20.018, 16.42], [-2.502, 25.017, 16.42], [-2.497, 20.008, 16.433], [0.076, 17.416, 16.353], [-4.956, 22.476, 16.441], [2.672, 24.995, 16.396], [5.124, 22.478, 16.445], [0.072, 27.612, 16.37], [0.084, 25.059, 18.677], [2.592, 22.511, 18.773], [5.153, 19.945, 18.746], [-2.442, 22.514, 18.779], [0.078, 19.948, 18.683], [2.573, 17.458, 18.706], [-5.005, 19.938, 18.734], [-2.426, 17.453, 18.711], [0.082, 14.92, 18.709], [0.077, 22.512, 21.38], [2.606, 19.983, 21.38], [-2.452, 25.04, 21.38], [-2.452, 19.983, 21.38], [0.077, 17.454, 21.38], [-4.98, 22.512, 21.38], [2.606, 25.04, 21.38], [5.134, 22.512, 21.38], [0.077, 27.569, 21.38], [0.077, 25.04, 23.857], [2.606, 22.512, 23.857], [5.134, 19.983, 23.857], [-2.452, 22.512, 23.857], [0.077, 19.983, 23.857], [2.606, 17.454, 23.857], [-4.98, 19.983, 23.857], [-2.452, 17.454, 23.857], [0.077, 14.926, 23.857]]}, "structure_relaxed_by_DFT": {"cell_angstrom": [[7.586, 7.586, 0.0], [-7.586, 7.586, 0.0], [0.0, 0.0, 29.357]], "elements": ["Sn", "Sn", "Sn", "Sn", "Sn", "Sn", "Sn", "Sn", "O", "O", "O", "O", "O", "O", "O", "O", "O", "O", "O", "O", "O", "O", "O", "O", "Sn", "Sn", "Sn", "Sn", "Sn", "Sn", "Sn", "Sn", "Sn", "Sn", "Sn", "Sn", "Sn", "Sn", "Sn", "Sn", "O", "O", "O", "O", "O", "O", "O", "O", "O", "O", "O", "O", "O", "O", "O", "O", "Sn", "Sn", "Sn", "Sn", "Sn", "Sn", "Sn", "Sn", "Pb", "Pb", "Pb", "Pb", "Pb", "Pb", "Pb", "Pb", "Pb", "Pb", "Pb", "Pb", "Pb", "Pb", "Pb", "Pb", "Pb", "Pb", "Pb", "Pb", "Pb", "Pb", "Pb", "Pb", "Pb", "Pb", "Pb", "Pb", "Pb", "Pb", "Pb", "Pb", "Pb", "Pb", "Pb", "Pb"], "positions_angstrom": [[-3.793, 5.689, 5.5], [-3.793, 9.482, 5.5], [-0.0, 1.896, 5.5], [-0.0, 5.689, 5.5], [-0.0, 9.482, 5.5], [-0.0, 13.274, 5.5], [3.793, 5.689, 5.5], [3.793, 9.482, 5.5], [3.793, 11.378, 6.658], [-3.793, 7.585, 6.658], [-0.0, 15.171, 6.658], [-0.0, 3.792, 6.658], [-0.0, 7.585, 6.658], [-0.0, 11.378, 6.658], [-3.793, 11.378, 6.658], [3.793, 7.585, 6.658], [-1.896, 5.689, 6.658], [-1.896, 9.482, 6.658], [-5.689, 9.482, 6.658], [1.896, 5.689, 6.658], [1.896, 9.482, 6.658], [1.896, 13.275, 6.658], [-1.896, 13.275, 6.658], [5.689, 9.482, 6.658], [-1.896, 3.793, 7.811], [-1.896, 7.586, 7.811], [-5.689, 7.586, 7.811], [1.896, 3.793, 7.811], [1.896, 7.586, 7.811], [1.896, 11.378, 7.811], [-1.896, 11.378, 7.811], [5.689, 7.586, 7.811], [-3.783, 5.687, 10.304], [-3.773, 9.482, 10.303], [0.002, 1.908, 10.254], [-0.001, 5.708, 10.318], [-0.003, 9.472, 10.337], [0.0, 13.252, 10.277], [3.78, 5.684, 10.298], [3.77, 9.487, 10.295], [3.793, 11.378, 11.458], [-3.796, 7.584, 11.454], [-0.002, 15.171, 11.393], [0.0, 3.79, 11.428], [0.0, 7.585, 11.503], [-0.002, 11.379, 11.465], [-3.795, 11.377, 11.458], [3.794, 7.586, 11.44], [-1.895, 5.685, 11.471], [-1.898, 9.482, 11.489], [-5.691, 9.48, 11.415], [1.896, 5.686, 11.469], [1.896, 9.484, 11.482], [1.894, 13.275, 11.436], [-1.898, 13.276, 11.43], [5.69, 9.481, 11.407], [-1.888, 3.772, 12.593], [-1.911, 7.579, 12.646], [-5.709, 7.59, 12.564], [1.887, 3.775, 12.596], [1.914, 7.581, 12.638], [1.897, 11.392, 12.621], [-1.9, 11.396, 12.621], [5.703, 7.592, 12.552], [0.076, 22.498, 16.086], [2.669, 20.051, 16.077], [-2.49, 25.012, 16.085], [-2.492, 20.046, 16.073], [0.076, 17.423, 16.105], [-4.933, 22.502, 16.055], [2.666, 25.017, 16.086], [5.112, 22.501, 16.044], [0.073, 27.634, 16.089], [0.088, 25.064, 18.302], [2.58, 22.535, 18.317], [5.167, 19.956, 18.312], [-2.417, 22.532, 18.322], [0.088, 19.965, 18.305], [2.587, 17.487, 18.311], [-5.004, 19.956, 18.31], [-2.422, 17.486, 18.313], [0.09, 14.942, 18.321], [0.084, 22.52, 20.867], [2.612, 19.991, 20.867], [-2.445, 25.048, 20.867], [-2.445, 19.991, 20.867], [0.084, 17.463, 20.867], [-4.974, 22.52, 20.867], [2.612, 25.048, 20.867], [5.141, 22.52, 20.867], [0.084, 27.577, 20.867], [0.084, 25.048, 23.344], [2.612, 22.52, 23.344], [5.141, 19.991, 23.344], [-2.445, 22.52, 23.344], [0.084, 19.991, 23.344], [2.612, 17.463, 23.344], [-4.974, 19.991, 23.344], [-2.445, 17.463, 23.344], [0.084, 14.934, 23.344]]}, "notes_on_the_results": {"why_null": "Values of electron_barrier_with_HSE06_edges_eV and barrier_range_over_the_middle_atoms_eV that aren't known to be sound are left out."}, "run_times": ["search of a film's placings with PET-MAD (100 atoms): 69 s on 16 vCPUs (AMD EPYC).", "r²SCAN+rVV10 relaxation of a slab, 5 runs (36 to 100 atoms): 32 to 378 s each on 16 vCPUs (AMD EPYC).", "r²SCAN+rVV10 relaxation of a joined cell (100 atoms): 615 s on 16 vCPUs (AMD EPYC).", "r²SCAN+rVV10 relaxation of a bare slab, 2 runs (64 atoms): 97 to 120 s each on 16 vCPUs (AMD EPYC).", "r²SCAN+rVV10 relaxation of a bare film in the DFT code, 2 runs (36 atoms): 59 to 101 s each on 16 vCPUs (AMD EPYC).", "r²SCAN+rVV10 single point of a crystal (4 atoms): 4 s on 16 vCPUs (AMD EPYC).", "HSE06 single point of a crystal (4 atoms): 26 s on 16 vCPUs (Intel Xeon).", "r²SCAN+rVV10 single point of a joined cell (100 atoms): 109 s on 16 vCPUs (Intel Xeon)."]}